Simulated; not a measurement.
{"formula": "AgRhO2", "space_group": "R-3m", "property": "relaxed structure and formation energy", "method": {"name": "r²SCAN", "program": "dft", "known_error": "On oxides and halides in our tests, it missed measured formation enthalpies by 0.07 eV per atom and volumes by 1% on average. Its competing phases and elements may have used any of our builds. Put on one zero, their energies agreed within 0.13 meV per atom in nine of ten, but about one magnetic run in fifty ended in another state."}, "notes": ["A learned potential took the relaxation's first steps, and DFT finished it. No distortion of lower symmetry was looked for, except any that an order of spins or orbitals brings, so the crystal may be unstable against one.", "The hull is built from a list of measured and predicted phases of these elements, in the same method. Most of those were relaxed by a learned potential and then loosely by DFT, which in a few left the potential's cell as it was.", "In our tests the cohesive energies of 22 transition metals missed by 0.4 eV per atom on average, and a compound carries its elements' errors in proportion.", "The formation energy is relative to fcc Ag, fcc Rh and O₂ molecules.", "r²SCAN puts Cu's and Ag's filled d levels too high, so such a compound's gap is typically 0.8 to 1.5 eV too narrow, and can close."], "values": {"formation_energy_eV_per_atom": -0.718, "energy_above_hull_meV_per_atom": 0, "cohesive_energy_eV_per_atom": 4.22, "band_gap_eV": 0.86, "gap_is_direct": false, "least_direct_gap_eV": 1.11, "density_g_per_cm3": 7.91, "volume_Å3_per_atom": 12.75, "magnetic_order": "none", "dimensions_of_bonding": 3, "is_polar": false, "nearest_neighbours_Å": {"Rh–O": 2.04, "Ag–O": 2.1}, "neighbours": {"Ag": "2 O at 2.10 Å (180° apart) and 6 Ag at 3.07 Å", "Rh": "6 O at 2.04 Å [RhO₆ octahedron, angles 82 to 98°]", "O": "3 Rh at 2.04 Å and 1 Ag at 2.10 Å"}, "shortest_distances_of_other_pairs_Å": {"Rh–Rh": 3.07, "Ag–Rh": 3.58}, "lowest_mixture_of_other_formulas": [{"formula": "RhO2", "space_group": "P4_2/mnm", "share_of_atoms": 0.75, "formation_energy_eV_per_atom": -0.956, "structure_is_from": "the Materials Project"}, {"formula": "Ag", "share_of_atoms": 0.25}], "energy_above_that_mixture_meV_per_atom": -1}, "structure": {"cell": {"a": 3.075, "c": 18.684}, "sites": [["Ag", "3a", 0, 0, 0], ["Rh", "3b", 0, 0, 0.5], ["O", "6c", 0, 0, 0.1126]], "relaxed_in": "r²SCAN", "before_relaxation": {"source": "a calculated one from the Materials Project", "space_group": "R-3m", "cell": {"a": 3.118, "c": 18.999}, "sites": [["Ag", "3a", 0, 0, 0], ["Rh", "3b", 0, 0, 0.5], ["O", "6c", 0, 0, 0.113]]}}, "measured": ["The measured optical gap is 1.7 eV, the onset of absorption, at an unstated temperature, by diffuse reflectance, on a powder in KBr, taken here to be of the form with space group R-3m (Park et al., 2018)."], "notes_on_the_results": {"notes": ["Through its 6 O, Rh shares edges with 6 Rh. That count leaves out Ag.", "Another structure of this formula, one from the Materials Project in space group P6_3/mmc, is level with the crystal, and has nearly the same volume.", "The relaxed crystal is itself among the listed phases, one from the Materials Project, and the Materials Project or the COD lists a sample in its space group.", "No lower state came from starting with parallel or opposed spins.", "The band gap is indirect, from a point near k = (0.27, 0.37, 1) to a point near k = (0, 0.31, 0.95). The least direct gap lies at a point near k = (0, 0.3, 0.98). Here k is in the reciprocal axes of the conventional cell."]}, "run_times": {"relaxation_and_ground_state": ["r²SCAN single point, 5 runs: from 5 s (4 atoms, 200 k-points, light settings) to 8 s (8 atoms, 100 k-points, spin-polarised, light settings) on 4 vCPUs, summing to 30 s.", "r²SCAN relaxation (4 atoms, 256 k-points, 4 steps): 12 s on 4 vCPUs (Intel Xeon).", "r²SCAN single point with band energies, 2 runs (4 atoms, 400 k-points): 6 s (bands at 24 k-points) and 9 s (bands at 269 k-points) on 4 vCPUs (Intel Xeon).", "Together these used 3.8 vCPU-minutes."]}}